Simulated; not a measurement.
{"formula": "CaLaMnNbO6", "space_group": "Pc", "property": "electronic permittivity and Born charges", "method": {"name": "HSE06 perturbation theory, with the ions held, on the structure from r²SCAN+U (U = 1.7 eV on Mn), in its magnetic order and averaged over that order's domains", "program": "dft", "known_error": "In our tests of HSE06 on 15 magnetic insulators, beside four in which it gave no value or didn't finish, the electronic permittivity was typically 6% from the measured one, and no crystal's mean error was much over 10%, except in two compounds of Eu, whose values were 20 and 51% too high."}, "notes": ["The indices and the reflectance, at normal incidence, hold well below the gap and above the vibrations, and the polarisability is by Clausius and Mossotti's relation. A single permittivity is a mean over directions, and the single index and the reflectance follow from the mean electronic permittivity. The principal indices are listed lowest first, and the birefringence is their spread.", "Tensors have x along a and y in the plane of a and b, and a Born tensor is that of the atom at its site's listed position, with a row for each direction of the field. An element's sites are numbered in the structure's order.", "The structure's stability wasn't tested in HSE06.", "The remaining notes are on the crystal's structure and ground state.", "In our tests on oxides of divalent Mn or Ni, the gap in r²SCAN with a U was mostly too narrow, by up to 1.8 eV.", "r²SCAN+U can choose the wrong magnetic order, or give one to a crystal that really has none."], "values": {"electronic_permittivity": 4.47, "refractive_index": 2.11, "principal_refractive_indices": [2.096, 2.12, 2.123], "birefringence": 0.027, "reflectance_below_the_gap": 0.128, "electronic_polarisability_Å3_per_formula_unit": 16.4, "electronic_permittivity_tensor": [[4.49, 0, 0.04], [0, 4.5, 0], [0.04, 0, 4.41]], "born_charges_e": [{"site": "Ca", "mean": 2.46, "tensor": [[2.51, 0.13, 0.11], [0.09, 2.48, 0.06], [-0.07, 0.16, 2.39]]}, {"site": "La", "mean": 4.17, "tensor": [[4.35, 0.27, 0.19], [0.34, 4.16, -0.02], [-0.11, 0.27, 4.01]]}, {"site": "Mn", "mean": 2.72, "tensor": [[2.67, 0.22, -0.3], [-0.17, 2.78, 0.06], [0.25, 0.12, 2.69]]}, {"site": "Nb", "mean": 6.58, "tensor": [[6.63, 0.18, 0.07], [0.25, 6.57, -0.21], [0.19, -0.03, 6.55]]}, {"site": "O1", "mean": -2.67, "tensor": [[-3.28, 0.78, -0.52], [0.78, -2.67, -0.02], [-0.58, -0.09, -2.06]]}, {"site": "O2", "mean": -2.59, "tensor": [[-3.16, 0.85, -0.03], [0.83, -2.6, 0.33], [-0.05, 0.24, -2.02]]}, {"site": "O3", "mean": -2.73, "tensor": [[-2.49, 0.8, -0.09], [0.89, -3.61, 0.75], [-0.12, 0.76, -2.1]]}, {"site": "O4", "mean": -2.62, "tensor": [[-1.94, 0.11, 0.42], [0.17, -2.18, 0.31], [0.44, 0.33, -3.73]]}, {"site": "O5", "mean": -2.7, "tensor": [[-2.7, 0.17, 0.61], [0.22, -1.71, 0.19], [0.54, 0.18, -3.69]]}, {"site": "O6", "mean": -2.62, "tensor": [[-2.6, 0.88, -0.46], [0.84, -3.22, 0.23], [-0.48, 0.23, -2.04]]}]}, "structure": {"cell": {"a": 5.579, "b": 5.761, "c": 9.724, "beta": 124.86}, "sites": [["Ca", "2a", 0, 0.1952, 0], ["La", "2a", 0.4706, 0.2987, 0.4962], ["Mn", "2a", 0.2329, 0.2492, 0.7487], ["Nb", "2a", 0.7317, 0.2468, 0.2466], ["O", "2a", 0.0685, 0.0539, 0.2978], ["O", "2a", 0.3947, 0.4363, 0.1996], ["O", "2a", 0.4872, 0.0363, 0.693], ["O", "2a", 0.5999, 0.2833, 0.0102], ["O", "2a", 0.8762, 0.21, 0.4873], ["O", "2a", 0.9758, 0.4663, 0.8058]], "relaxed_in": "r²SCAN+U (U = 1.7 eV on Mn)", "starting_structure": "a calculated one from the Materials Project"}, "ground_state": {"method": "r²SCAN+U", "program": "dft", "energy_above_hull_meV_per_atom": 0, "magnetic_order": "antiferromagnetic"}, "run_times": {"this_property": ["HSE06 single point (40 atoms, 12 k-points, spin-polarised): 2.1 min on 16 vCPUs (AMD EPYC).", "HSE06 DFPT permittivity and Born charges with their ground state (40 atoms, 12 k-points, further k-points of its own for the field's response, spin-polarised): 21 min on 32 vCPUs (AMD EPYC).", "Together these used 12 vCPU-hours."]}}